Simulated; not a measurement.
{"formula": "Ag2ZnSnTe2S2", "space_group": "Fmm2", "property": "Seebeck coefficient against doping and temperature", "of": {"carriers": "holes"}, "method": {"name": "Boltzmann equation at a constant relaxation time, on HSE06's bands with spin–orbit coupling, as our own script fitted them to its levels and r²SCAN's", "program": "The DFT code and BoltzTraP2 26.3.1", "known_error": "In our tests on five undoped semimetals at 300 K, it had the wrong sign in two, and missed the measured coefficients by 8 to 79 μV/K, while it gave another, Fe₂VAl, a false gap of about 1 eV. In later tests with the DFT code on ScAs and WSi₂, whose bands overlap by over 1 eV, it had the right signs, and missed their small coefficients by up to 7 μV/K. In our tests on 16 doped crystals with gaps under 1 eV in r²SCAN, it missed 66 measured coefficients by 20 μV/K in the median, and nine in ten by under 70."}, "notes": ["BoltzTraP2 interpolated the bands from 478 k-points that symmetry leaves distinct, and misses further points near the edges by about 2 meV.", "The undoped values hang on the gap, and the coefficient above all on the assumption that electrons and holes have the same relaxation time. At 300 K they hold only for a perfect crystal, since a real one's defects can outnumber so few carriers.", "Each mass is that of one parabolic band with as many holes and the same conductivity or Seebeck coefficient. Those are of the holes alone, and count the undoped crystal's own among them.", "While one sign of carrier conducts, the coefficient depends on how the relaxation time changes with energy, and not on its length. The second set of values has scattering in proportion to the density of states, which in doped crystals missed measurements by more, nearly always falling short, and sometimes had the wrong sign.", "The highest power factor is sought among the dopings of 10¹⁷ to 10²¹ per cm³ that give the coefficient the carriers' own sign, and leave the Fermi level within 0.5 eV of the gap.", "Doping only moves the Fermi level in the static crystal's bands, which is crude at 10²¹ per cm³. Phonon drag and polarons are left out, and whether the crystal can be so doped or so heated isn't calculated.", "The remaining notes are on the crystal's structure and ground state.", "r²SCAN+rVV10 puts Cu's and Ag's filled d levels too high, so such a compound's gap is typically 0.6 to 1.1 eV too narrow, and can close."], "caution": "Some of these results are doubtful; see the notes after them.", "structure": {"cell": {"a": 8.039, "b": 8.58, "c": 12.425}, "sites": [["Ag", "8b", 0.25, 0.25, 0], ["Zn", "4a", 0, 0, 0.2076], ["Sn", "4a", 0, 0, 0.7222], ["Te", "8c", 0, 0.2347, 0.3451], ["S", "8d", 0.2492, 0, 0.1051]], "relaxed_in": "r²SCAN+rVV10", "starting_structure": "a calculated one from the Open Quantum Materials Database"}, "values": {"net_doping_per_cm3": [1e+18, 1e+19, 1e+20, 1e+21], "seebeck_coefficient_microvolt_per_K": {"300 K": [529, 352, 188, 52], "600 K": [-16, 358, 270, 88], "900 K": [-35, 87, 287, 111]}, "seebeck_coefficient_with_scattering_by_density_of_states_microvolt_per_K": {"300 K": [164, 240, 94, 59], "600 K": [-218, -218, 166, 88], "900 K": [-136, -158, -15, 104]}, "seebeck_coefficient_by_axis_microvolt_per_K": {"a": {"300 K": [547, 360, 193, 53], "600 K": [216, 427, 275, 89], "900 K": [162, 275, 303, 113]}, "b": {"300 K": [441, 308, 141, 30], "600 K": [-243, 39, 212, 56], "900 K": [-227, -214, 134, 72]}, "c": {"300 K": [426, 316, 168, 54], "600 K": [-239, 47, 251, 83], "900 K": [-203, -183, 184, 97]}}, "conductivity_over_relaxation_time_1e18_per_ohm_m_s": {"300 K": [0.049, 0.49, 4.9, 46], "600 K": [0.37, 0.56, 4.8, 45], "900 K": [1.5, 1.4, 4.7, 43]}, "conductivity_over_relaxation_time_by_axis_1e18_per_ohm_m_s": {"a": {"300 K": [0.12, 1.2, 13, 130], "600 K": [0.55, 1.4, 13, 120], "900 K": [2.2, 2.6, 13, 120]}, "b": {"300 K": [0.016, 0.15, 1.3, 5.7], "600 K": [0.34, 0.18, 0.91, 5.3], "900 K": [1.5, 1.0, 0.87, 4.7]}, "c": {"300 K": [0.0084, 0.076, 0.66, 5.4], "600 K": [0.22, 0.12, 0.6, 5.2], "900 K": [0.92, 0.67, 0.65, 4.8]}}, "undoped_seebeck_coefficient_microvolt_per_K": {"300 K": -221, "600 K": -84, "900 K": -47}, "undoped_seebeck_coefficient_with_scattering_by_density_of_states_microvolt_per_K": {"300 K": -416, "600 K": -203, "900 K": -133}, "undoped_seebeck_coefficient_by_axis_microvolt_per_K": {"a": {"300 K": 55, "600 K": 125, "900 K": 146}, "b": {"300 K": -405, "600 K": -247, "900 K": -227}, "c": {"300 K": -417, "600 K": -243, "900 K": -203}}, "undoped_conductivity_over_relaxation_time_1e18_per_ohm_m_s": {"300 K": 0.014, "600 K": 0.41, "900 K": 1.6}, "undoped_conductivity_over_relaxation_time_by_axis_1e18_per_ohm_m_s": {"a": {"300 K": 0.017, "600 K": 0.53, "900 K": 2.2}, "b": {"300 K": 0.014, "600 K": 0.42, "900 K": 1.5}, "c": {"300 K": 0.0099, "600 K": 0.28, "900 K": 0.96}}, "undoped_carriers_of_each_sign_per_cm3": {"300 K": 5.5e+16, "600 K": 1.9e+18, "900 K": 9.1e+18}, "fermi_level_below_the_valence_band_top_eV": {"300 K": [-0.08, -0.02, 0.06, 0.2], "600 K": [-0.19, -0.12, 0.01, 0.2], "900 K": [-0.25, -0.21, -0.06, 0.19]}, "conductivity_mass_in_electron_masses": {"300 K": [0.58, 0.58, 0.57, 0.61], "600 K": [0.59, 0.59, 0.59, 0.63], "900 K": [0.61, 0.61, 0.62, 0.66]}, "seebeck_mass_in_electron_masses": {"300 K": [1.5, 1.5, 1.9, 1.8], "600 K": [1.8, 1.8, 1.9, 1.5], "900 K": [1.7, 1.7, 1.7, 1.4]}, "highest_power_factor_over_relaxation_time_1e10_W_per_m_K2_s": {"300 K": 23, "600 K": 48, "900 K": 64}, "doping_at_that_power_factor_per_cm3": {"300 K": 4e+20, "600 K": 4e+20, "900 K": 5e+20}, "seebeck_coefficient_at_that_power_factor_microvolt_per_K": {"300 K": 117, "600 K": 161, "900 K": 173}, "gap_of_these_bands_eV": 0.24}, "ground_state": {"method": "r²SCAN+rVV10", "program": "dft", "energy_above_hull_meV_per_atom": 114, "magnetic_order": "none"}, "notes_on_the_results": {"notes": ["The bands are r²SCAN's, corrected by a fit to HSE06's own levels at 60 k-points. Near the edges the fit misses a point that is left out of it by about 8 meV, on average.", "The bands have a gap of 0.24 eV, against an overlap of 0.06 eV in r²SCAN with spin–orbit coupling. HSE06 was made self-consistent on a thin k-mesh, which can widen a narrow gap by about 0.05 eV.", "Within 0.3 eV of their top, the valence bands have maxima at the zone-boundary point k = (1, 0, 0) (one valley) and at a point near k = (0, 0.06, 0) (one valley, in one spin–orbit branch, 0.06 eV lower). Here k is in the reciprocal axes of the conventional cell. Valleys with a barrier of under 15 meV between them count as one. Where the coupling parts the spins, a valley that is named for a point may lie beside it.", "If the real crystal has a gap, even HSE06 may leave it too narrow or closed, since the structure was relaxed without one, which can move the bonds that set it.", "The undoped crystal's own electrons and holes change the coefficient by 10 μV/K or more up to 10¹⁸ per cm³ at 300 K, up to 10¹⁹ at 600 K and up to 10²⁰ at 900 K, and the second set's often at heavier doping and lower temperature too. Those values, of which some even have their sign reversed, hang on the gap, and on giving electrons and holes the same relaxation time.", "The values without an axis are for grains of all orientations side by side. It can conduct under 5% as well along b and along c as it does at best, so the coefficient there is of little use, and a few carriers of the other sign can set it."]}, "run_times": {"this_property": ["r²SCAN single point, 2 runs (8 atoms): 11 s (45 k-points) and 41 s (384 k-points) on 4 vCPUs (Intel Xeon).", "r²SCAN single point with band energies, 4 runs (8 atoms, 200 k-points): from 11 s (bands at 18 k-points) to 3.1 min (bands at 602 k-points) on 4 vCPUs, summing to 4.2 min.", "r²SCAN+SOC single point with band energies, 10 runs (8 atoms, 245 k-points): from 14 s (bands at 4 k-points) to 49 s (bands at 126 k-points) on 16 vCPUs (AMD EPYC), summing to 5.4 min.", "Gaussian-process model of a hybrid's correction to the bands, 4 runs: 2 to 3 s each on 4 vCPUs (Intel Xeon), summing to 9 s.", "HSE06+SOC single point with band energies, 3 runs (8 atoms, 16 k-points, light settings): from 1.9 min (bands at 21 k-points) to 2.3 min (bands at 16 k-points) on 16 vCPUs (AMD EPYC), summing to 6.2 min.", "BoltzTraP2, band interpolation and Boltzmann transport (8 atoms, 8 bands, 478 irreducible k-points): 17 s on 4 vCPUs (Intel Xeon).", "BoltzTraP2, band interpolation and search for valleys (8 atoms, 8 bands, 478 irreducible k-points): 12 s on 4 vCPUs (Intel Xeon).", "Together these used 3.5 vCPU-hours."]}}